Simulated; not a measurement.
{"formula": "BaLa2Se4", "space_group": "I-42d", "property": "refractive index and optical absorption", "method": {"name": "r²SCAN+rVV10 by independent particles, moved to HSE06's gap, without excitons, local fields, phonons or spin–orbit coupling", "program": "dft", "known_error": "In our tests on 54 crystals with direct gaps over 1.2 eV, it missed the refractive index measured below the gap by 3% on average, while Abbe numbers were about a quarter too high, and absorption near the edge was often only half the measured."}, "notes": ["r²SCAN+rVV10 misplaces the f levels of La, so the transitions from or to them are unreliable.", "The onsets share the error of HSE06's gap. In our tests on 150 semiconductors to which it gave 1 to 4 eV, HSE06 missed the measured gap by 0.3 eV on average, and was up to about 1 eV too narrow in ionic ones.", "The remaining notes are on the crystal's structure and ground state.", "The gap in r²SCAN+rVV10 is typically 20 to 30% too narrow, by our tests."], "caution": "Some of these results are doubtful; see the notes after them.", "values": {"refractive_index_at_long_wavelengths": 2.69, "electronic_permittivity": 7.22, "refractive_index_at_589_nm": 2.93, "refractive_index_at_589_nm_by_polarisation": {"across c": 2.94, "along c": 2.91}, "birefringence_at_long_wavelengths": 0.017, "birefringence_at_589_nm": 0.03, "abbe_number": null, "onset_of_direct_absorption_at_1_per_μm_eV": 2.79, "onset_above_band_gap_eV": 0.22, "onset_of_direct_absorption_at_10_per_μm_eV": 3.09, "direct_absorption_at_589_nm_per_μm": 0, "efficiency_of_an_ideal_solar_cell_0.5_μm_thick_by_direct_absorption_percent": 7.3}, "structure": {"cell": {"a": 9.277, "c": 9.211}, "sites": [["Ba", "4a", 0, 0, 0], ["La", "8d", 0.373, 0.25, 0.125], ["Se", "16e", 0.0775, 0.1694, 0.3107]], "relaxed_in": "r²SCAN+rVV10", "starting_structure": "a calculated one from the Materials Project"}, "ground_state": {"method": "r²SCAN+rVV10", "program": "dft", "energy_above_hull_meV_per_atom": 0, "magnetic_order": "none"}, "notes_on_the_results": {"notes": ["Every transition is moved up by 0.42 eV, which makes the least direct gap 2.60 eV, as in HSE06. The band gap in HSE06 is 2.57 eV, and without phonons nothing is absorbed between the two.", "The transition across r²SCAN+rVV10's least direct gap, at Γ, is weak: its Kane energy 2|p|²/m is 0.15 eV, as a mean over polarisations (0.22 across c and 0.00 along c). Several states lie at each end, and the Kane energy is summed over those at one end. The first transition at that point whose mean Kane energy is 1 eV or more lies 0.54 eV higher.", "Up to 10 eV, the mean ε₂, smoothed, has peaks of 11 at 4.4 eV and 10 at 5.4 eV.", "The mean index rises by 0.2561 from 656 to 486 nm, for an Abbe number of 7.6, which doesn't count, since the crystal absorbs at or near those wavelengths.", "Sunlight (AM1.5G) offers 5.3 mA/cm² above the band gap of 2.57 eV, of which a film 500 nm thick on a mirror, with no reflection at its front, absorbs 3.5. With only the radiative loss of a perfect absorber with that gap, a film's efficiency would be 7.3%.", "Spin–orbit coupling, which is left out, narrows the least direct gap by 0.17 eV, and may move the onsets by as much."]}, "run_times": {"this_property": ["HSE06 single point with band energies (14 atoms, 3×3×3 k-mesh, bands at 4 k-points): 53 s on 16 vCPUs (AMD EPYC).", "r²SCAN+rVV10 single point with independent-particle optics, 2 runs (14 atoms, 45 k-points): 47 s (1 k-point for the optics, 84 empty bands) and 8.4 min (129 empty bands) on 4 vCPUs (AMD EPYC).", "Together these used 51 vCPU-minutes."]}}